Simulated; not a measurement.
{"formula": "Na4Zn2SnGe", "space_group": "Amm2", "property": "Bader charges", "method": {"name": "r²SCAN, with Bader's analysis of the density", "program": "our DFT code", "known_error": "In our tests on over 100 crystals, our DFT code's and VASP's mean charges of an element differed by 0.01 e in the median, and by about 0.3 e at most, in perchlorates, where our DFT code's match a calculation with all the electrons."}, "notes": ["A Bader charge is not an oxidation state: in a salt it's usually smaller, and in an alloy it also counts how the atoms share the space.", "Our own script averages the atoms' charges, and gives any maximum of the density on a bond between two like atoms of a non-metal or metalloid to those atoms.", "Electrons between the atoms, as in an electride, count as an atom's unless the density has a maximum there.", "The values leave out spin–orbit coupling."], "values": {"mean_charges_e": {"Na": 0.79, "Zn": -0.24, "Sn": -1.36, "Ge": -1.33}, "mean_basin_volumes_Å3": {"Na": 11.2, "Zn": 27.9, "Sn": 52.5, "Ge": 44.7}}, "structure": {"cell": {"a": 5.533, "b": 9.372, "c": 7.626}, "sites": [["Na", "4d", 0, 0.1715, 0], ["Na", "4e", 0.5, 0.1792, 0.2872], ["Zn", "4c", 0.2555, 0, 0.6606], ["Sn", "2a", 0, 0, 0.3765], ["Ge", "2b", 0.5, 0, 0.9217]], "relaxed_in": "r²SCAN", "starting_structure": "a calculated one from the Open Quantum Materials Database"}, "ground_state": {"method": "r²SCAN", "program": "our DFT code", "energy_above_hull_meV_per_atom": 16, "magnetic_order": "none"}, "run_times": {"this_property": ["Our DFT code, r²SCAN single point with Bader charges (8 atoms, 448 k-points): 57 s on 4 vCPUs (Intel Xeon)."]}}